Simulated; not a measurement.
{"molecule": "AlHBr2", "what": "The cross section and rate for the ionisation of dibromohydridoaluminium by electrons, with its polarisability, in the gas", "formula": "HAlBr2", "about": "Each species is calculated as one molecule in vacuum, in its lowest form found. Molecules are chosen to fill series, and some have never been made.", "series": ["The ions of MHBr2, in the gas", "The ions of AlBr2X, in the gas", "The ions of AlHX2, in the gas", "The ions of AlH₃₋ₙBrₙ, in the gas", "The ions of AlHBrₙ, in the gas"], "method": {"structure": "The lowest form found of the neutral, a singlet, from starts that the learned potential OrbMol-v2 proposed. It was relaxed in ωB97X-D3(BJ), in PySCF.", "cross_section": "The binary-encounter-Bethe (BEB) model of Kim and Rudd (Phys. Rev. A 50, 3954), a formula with no fitted constant, on the binding and kinetic energies of Hartree–Fock orbitals from PySCF 2.15.1. Those are in def2-TZVP. The level with the largest share (94%) of the orbital that ωB97X-D3(BJ)'s ion lacks is moved to ωB97M-V's vertical ionisation energy, as is any that lies above that, and the others keep Hartree–Fock's energies, which are often too deep. The rates depend strongly on those levels, so they're rougher than the peak. It's the total over all the ions that a collision gives, but leaves out excitation followed by autoionisation. Orbitals of like energies are listed together. Atoms beyond Ne have that basis uncontracted, and SBKJC core potentials, after Huo and Kim (Chem. Phys. Lett. 319, 576). Ionisation from those cores is left out.", "on_G₀W₀'s_levels": "The same sum, on ωB97X-D3(BJ)'s orbitals in that basis, with their binding energies from PySCF's G₀W₀ (density-fitted, by analytic continuation), and with no level moved. Each estimates a band of the photoelectron spectrum, without spin–orbit coupling, though beyond about 20 eV a real band often breaks up into satellites. Levels that DFT puts deeper than 40 eV only keep DFT's energies, and are marked so. A level's make-up is Löwdin's, in the free atoms' orbitals.", "dipole_and_polarisability": "ωB97M-V without its VV10 term, in PySCF, with all electrons in x2c-TZVPPall and diffuse functions. The polarisability is the electronic part alone, from the dipole in small static fields."}, "checks_against_measurements": ["On 13 measured peak cross sections of main-group molecules (etchants, CO2 and halides of Si, Ga, Ge and Sn), BEB on Hartree–Fock's levels is off by a mean of 1.54 Å² (20.6%), and it misses the limits that were set beforehand (20% in values, 50% in their differences, and 85% of those with the right sign). Its mean signed error is -9.8%, and its largest is 3.71 Å². Its differences between related molecules are 38% off, and 10 of the 11 that are clearly not zero have the right sign. On those 13, BEB on G₀W₀'s levels is off by 22.7%, and misses the limits too. On 7 more (alcohols, oxides of nitrogen and C2H2), which are too few to judge, the two are off by 12.5% and 20.6%, or 16.1% and 19.5% with a rough value for SiMe4.", "The rates, and the cross sections away from the peak, aren't checked.", "On 240 measured photoelectron bands up to 20 eV, of 50 small closed-shell molecules with no metal (matched in order), G₀W₀ is off by a mean of 0.24 eV (1.6%) and at most 1.0 eV, which passes the limit of 3% that was set beforehand. On 58 measured first bands of closed shells, many with heavy atoms, G₀W₀ is off by a mean of 0.15 eV (1.3%) and at most 0.5 eV, which passes the limit of 3% that was set beforehand. Radicals' aren't checked.", "On 16 measured polarisabilities (of hydrides, halides, three metallocenes and OsO4), ωB97M-V is off by a mean of 0.31 Å³ (3.6%), which passes the limit of 6% that was set beforehand, as do its trends. It had no case like this one, so this counts as unchecked."], "vertical_ionisation_energy_eV": {"ωB97M-V": 10.87, "PBE0-D3(BJ)": 10.56, "r²SCAN-D4": 10.44, "B2GP-PLYP-D3(BJ)": 10.78, "CCSD(T)": 10.97}, "Hartree–Fock_orbitals_[binding_eV,kinetic_eV,electrons]": [[11.4, 18.4, 2, "moved to the ionisation energy"], [11.7, 17.5, 4], [12.2, 16.1, 2], [13.2, 17.8, 2], [13.3, 14.3, 2], [15.9, 12.0, 2], [28.2, 12.9, 4]], "BEB_cross_section_Å²": {"12 eV": 0.234, "15 eV": 2.04, "20 eV": 5.09, "30 eV": 8.58, "50 eV": 10.8, "70 eV": 10.9, "100 eV": 10.1, "200 eV": 7.47, "500 eV": 4.14, "1000 eV": 2.45}, "its_peak": {"eV": 60, "Å²": 11.0}, "BEB_rate_coefficient_for_Maxwellian_electrons_m³_per_s": {"kT = 2 eV": {"value": 2.6e-16, "with_the_methods'_highest_and_lowest_ionisation_energies": [2.6e-16, 2.9e-16]}, "kT = 3 eV": {"value": 2.5e-15, "with_the_methods'_highest_and_lowest_ionisation_energies": [2.5e-15, 2.6e-15]}, "kT = 5 eV": {"value": 1.7e-14, "with_the_methods'_highest_and_lowest_ionisation_energies": [1.7e-14, 1.8e-14]}, "kT = 10 eV": {"value": 8.6e-14, "with_the_methods'_highest_and_lowest_ionisation_energies": [8.6e-14, 8.8e-14]}}, "on_G₀W₀'s_levels": {"G₀W₀_levels_[binding_eV,kinetic_eV,electrons,make-up]": [[11.0, 18.6, 2, "99% Br 4p"], [11.3, 17.7, 4, "89% Br 4p"], [11.8, 16.1, 2, "87% Br 4p"], [12.7, 14.5, 2, "50% Br 4p, 24% H 1s"], [12.7, 17.6, 2, "86% Br 4p"], [15.2, 12.0, 2, "44% Br 4p, 30% Al 3s"], [24.3, 13.1, 4, "86% Br 4s"]], "BEB_cross_section_Å²": {"12 eV": 0.34, "15 eV": 2.37, "20 eV": 5.62, "30 eV": 9.34, "50 eV": 11.6, "70 eV": 11.6, "100 eV": 10.7, "200 eV": 7.9, "500 eV": 4.36, "1000 eV": 2.57}, "its_peak": {"eV": 59, "Å²": 11.7}, "BEB_rate_coefficient_for_Maxwellian_electrons_m³_per_s": {"kT = 2 eV": 3.1e-16, "kT = 3 eV": 2.9e-15, "kT = 5 eV": 1.9e-14, "kT = 10 eV": 9.4e-14}, "agreement": "Its first level, at 11.04 eV, is 1% above ωB97M-V's vertical ionisation energy without its spin–orbit shift. Its peak is 7% above that on Hartree–Fock's levels, and its rate at kT = 3 eV is 15% above theirs."}, "in_ωB97M-V": {"dipole_moment_D": 0.93, "mean_polarisability_Å³": 10.2}, "atoms_in_ωB97X-D3(BJ)_Å": "Al 0.000 0.000 0.000; H -0.880 -0.873 -0.949; Br -0.438 0.136 2.185; Br 1.741 1.159 -0.781", "run_times": ["ωB97X-D3(BJ) relaxations of a neutral species, with its vibrations, and its single points in four functionals and with spin–orbit coupling, and its ions at that structure, its Hartree–Fock orbitals and its dipole in small fields, in PySCF (4 atoms): 181 s on 4 vCPUs (Intel Xeon).", "ωB97X-D3(BJ) single points of a neutral and its cation, with the neutral's Hartree–Fock orbitals and G0W0 levels, in PySCF (4 atoms): 55 s on 4 vCPUs (Intel Xeon)."]}